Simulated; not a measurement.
{"formula": "VNi2Rh5", "space_group": "Fmm2", "property": "magnetic ground state among collinear orders", "method": {"name": "r²SCAN", "program": "dft", "known_error": "On metals of V to Ni other than oxides and halides in our tests, it told rightly whether a magnet has a net moment or is an antiferromagnet in 82 of 96, made strong magnets' net moments 14% too large on average, and gave moments to 13 of 22 that have no magnetic order. Its competing phases and elements may have used any of our builds. Put on one zero, their energies agreed within 0.13 meV per atom in nine of ten, but about one magnetic run in fifty ended in another state."}, "notes": ["The moments are spins alone, and a site's is that within a sphere whose radius is about 0.4 of its atom's shortest bond.", "A label such as Rh1 counts that element's sites, in the structure's order.", "Moments that are too large can reverse the polarisation's sign, as they do in iron.", "In our tests r²SCAN made most magnetic metals' net moments too large, a few by over half. A weak moment can be several times too large, and even a large one may not be real."], "caution": "Some of these results are doubtful; see the notes after them.", "structure": {"cell": {"a": 5.376, "b": 8.473, "c": 9.154}, "sites": [["V", "4a", 0, 0, 0], ["Ni", "8c", 0, 0.2502, 0.1632], ["Rh", "4a", 0, 0, 0.496], ["Rh", "8b", 0.25, 0.25, 0.4145], ["Rh", "8d", 0.2492, 0, 0.2382]], "relaxed_in": "r²SCAN", "starting_structure": "a calculated one from the Alexandria database"}, "values": {"magnetic_order": "ferrimagnetic", "kind_of_order_is_decided_in_this_method": true, "net_moment_μB_per_formula_unit": 3.09, "magnetisation_T": 0.35, "site_moments_μB": {"V": -1.18, "Ni": 0.89, "Rh1": 0.54, "Rh2": 0.57, "Rh3": 0.6}, "spin_polarisation_at_fermi_level_percent": -28, "list_of_orders": [{"order": "the ground state's order (spins opposed in all of the Rh3–V pairs at 2.56 Å, none of the Rh2–Rh3 pairs at 2.66 Å and none of the Ni–Ni pairs at 2.69 Å)", "energy_meV_per_magnetic_atom": 0}, {"order": "spins opposed in all of the Rh3–V pairs at 2.56 Å, all of the Rh2–Rh3 pairs at 2.66 Å and none of the Ni–Ni pairs at 2.69 Å (0.3 μB on V and 0.2 μB on Rh)", "energy_meV_per_magnetic_atom": 35}, {"order": "spins opposed in all of the Rh3–V pairs at 2.56 Å, all of the Rh2–Rh3 pairs at 2.66 Å and none of the Ni–Ni pairs at 2.69 Å (0.4 μB on V and 0.2 μB on Rh)", "energy_meV_per_magnetic_atom": 35}]}, "ground_state": {"method": "r²SCAN", "program": "dft", "energy_above_hull_meV_per_atom": 80}, "notes_on_the_results": {"notes": ["By their coarse meshes of k-points, the list's energies can be several meV off.", "The polarisation is averaged over about 0.1 eV, and is negative since it favours the minority spin.", "Spins are opposed in all of the Rh3–V pairs at 2.56 Å and in all of the Ni–V pairs at 2.59 Å.", "This is the lowest state found from 62 collinear starts. The list's distances and energies, per magnetic atom, are from rougher runs with fewer k-points, on the structure relaxed from parallel spins. Some spins of a parallel start turned over by themselves, so there is no relaxed parallel state to compare with. The list leaves out further states, from +41 up. The atoms that count as magnetic here are all of the V, all of the Ni and 2/5 of the Rh."]}}